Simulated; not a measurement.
{"formula": "Mg14SnSi", "space_group": "P-6m2", "property": "Bader charges", "method": {"name": "r²SCAN, with Bader's analysis of the density", "program": "our DFT code", "known_error": "In our tests on over 100 crystals, our DFT code's and VASP's mean charges of an element differed by 0.01 e in the median, and by about 0.3 e at most, in perchlorates, where our DFT code's match a calculation with all the electrons."}, "notes": ["Sites are numbered by element in the order of the structure's list, and are given only where an element's atoms differ by 0.05 e or more.", "A Bader charge is not an oxidation state: in a salt it's usually smaller, and in an alloy it also counts how the atoms share the space.", "Our own script averages the atoms' charges, and gives any maximum of the density on a bond between two like atoms of a non-metal or metalloid to those atoms.", "Electrons between the atoms, as in an electride, count as an atom's unless the density has a maximum there.", "The values leave out spin–orbit coupling."], "caution": "The crystal's structure or ground state is in some doubt; see the notes after the results.", "structure": {"cell": {"a": 6.274, "c": 10.206}, "sites": [["Mg", "2g", 0, 0, 0.2494], ["Mg", "3j", 0.8329, 0.1671, 0], ["Mg", "3k", 0.8352, 0.1648, 0.5], ["Mg", "6n", 0.4988, 0.5012, 0.2574], ["Sn", "1c", "1/3", "2/3", 0], ["Si", "1d", "1/3", "2/3", 0.5]], "relaxed_in": "r²SCAN", "starting_structure": "a calculated one from the Materials Project"}, "values": {"mean_charges_e": {"Mg": 1.01, "Sn": -3.11, "Si": -3.0}, "charges_of_unlike_sites_e": {"Mg1": 0.8, "Mg2": 0.97, "Mg3": 1.0, "Mg4": 1.12}, "mean_basin_volumes_Å3": {"Mg": 12.0, "Sn": 53.9, "Si": 47.4}, "electrons_outside_the_atoms_per_formula_unit": 8.1}, "ground_state": {"method": "r²SCAN", "program": "our DFT code", "energy_above_hull_meV_per_atom": 95, "magnetic_order": "none"}, "notes_on_the_results": {"notes": ["The density has maxima away from the nuclei, whose 8.10 electrons per formula unit belong to no atom.", "The basins leave out 23% of the cell, where the density is under 0.001 electrons per bohr³ or belongs to no atom.", "The remaining notes are on the crystal's structure and ground state.", "Learned potentials relaxed some other structures of this formula and put them higher, and DFT didn't calculate them, so one may still be lower."]}, "run_times": {"this_property": ["Our DFT code, r²SCAN single point with Bader charges (16 atoms, 847 k-points): 22 s on 16 vCPUs (AMD EPYC)."]}}